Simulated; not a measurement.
{"formula": "Cu2CdGeSe3S", "space_group": "Cm", "property": "a calculation that gave no result", "of": {"calculation": "a switching path"}, "method": {"name": "a switching path, for the crystal as relaxed in r²SCAN", "program": "The DFT code for the ground state"}, "notes": ["The remaining notes are on the crystal's structure and ground state.", "r²SCAN puts Cu's and Ag's filled d levels too high, so such a compound's gap is typically 0.6 to 1.1 eV too narrow, and can close."], "structure": {"cell": {"a": 8.054, "b": 8.074, "c": 6.76, "beta": 126.05}, "sites": [["Cu", "4b", 0, 0.2356, 0], ["Cd", "2a", 0.4869, 0, 0.4781], ["Ge", "2a", 0.9993, 0, 0.4831], ["Se", "2a", 0.6307, 0, 0.2102], ["Se", "4b", 0.1311, 0.2315, 0.757], ["S", "2a", 0.0929, 0, 0.2239]], "relaxed_in": "r²SCAN", "starting_structure": "a calculated one from the Open Quantum Materials Database"}, "ground_state": {"method": "r²SCAN", "program": "dft", "energy_above_hull_meV_per_atom": 9, "magnetic_order": "none"}, "notes_on_the_results": {"notes": ["The polarisation would be the change from a reference, a non-polar structure halfway to the reversed crystal, and each one that DFT was given couldn't be relaxed, or changed too far as it relaxed. The search found only far references, which take a large shear, or a shift of over 1.2 Å for some atom or 0.56 Å as a root mean square. A real crystal may well not switch by so long a route. Of three far references that were found, DFT was given only the nearest two."]}, "run_times": {"this_calculation": ["The learned potential PET-OMat, screening of polarisation-switching paths (8 atoms, 3 paths): 13 s on 4 vCPUs (Intel Xeon).", "r²SCAN relaxation, 5 runs (8 atoms): from 11 s (245 k-points, 6 steps) to 44 s (120 k-points, 26 steps) on 16 vCPUs (AMD EPYC), summing to 2.0 min.", "r²SCAN single point (8 atoms, 600 k-points): 35 s on 4 vCPUs (AMD EPYC).", "r²SCAN single point (8 atoms, 528 k-points): 19 s on 16 vCPUs (AMD EPYC).", "Together these used 40 vCPU-minutes."]}}